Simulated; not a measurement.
{"series": "Capture at the (-1/-2) level of v_N in β-Si₃N₄, alone and with a neighbouring defect", "what_changes": "the neighbour", "about": "These values are gathered from the members' own records, and the series may have further members that aren't given here. A pair of members is compared in the methods that have both. The methods disagree on it if two put it in opposite orders, each by more than any stated margin, and it's otherwise too close to tell if one is within that margin. Signs are counted likewise. A percentage is null where the mean size is within the margin. Agreement between methods doesn't show that they're right.", "quantities": [{"quantity": "the level above the valence band, in eV", "methods_and_checks": ["DFT, in supercells of 120 to 224 sites, with the screened hybrid HSE06, r²SCAN with 1/ε∞ of exact exchange (DD-r²SCAN), the middle-range hybrid HISS and plain r²SCAN. Each has its own band edges and its own curves, along the line between the two charges' minima. A small v is a vacancy. HSE06's levels passed their lab check, missing 55 measured ones, mostly in Si, Ge and GaN, by 0.13 eV on average (10% of the gap), while HISS's and r²SCAN's failed it. HSE06's differences within a host missed by 0.14 eV, nearly their own mean size, its only three in oxides were about 0.4 eV too shallow, and no gate oxide or silicon nitride was checked."], "members": [{"member": "v_N", "note": "Its own record has further notes.", "HSE06": 5.05, "DD-r²SCAN": 5.61, "HISS": 5.7, "r²SCAN": 4.32}, {"member": "B_Si–v_N", "note": "It lies on site 1 of N's 2 kinds (3 Si at a mean 1.73 Å in the crystal). -1 is never the stable charge. Its own record has further notes.", "HSE06": 4.51, "DD-r²SCAN": 5.23, "HISS": 5.18, "r²SCAN": 3.9}, {"member": "O_N–v_N", "HSE06": 4.2, "DD-r²SCAN": 4.88, "HISS": 4.86, "r²SCAN": 3.61}, {"member": "Mg_Si–v_N", "note": "It lies on site 1 of N's 2 kinds (3 Si at a mean 1.73 Å in the crystal).", "HSE06": 4.33, "DD-r²SCAN": 4.85, "HISS": 4.89, "r²SCAN": 3.68}, {"member": "Al_Si–v_N", "note": "Its own record has further notes.", "HSE06": 3.88, "DD-r²SCAN": 4.6, "HISS": 4.51, "r²SCAN": 3.36}, {"member": "Si_N–v_N", "HSE06": 3.6, "DD-r²SCAN": 4.31, "HISS": 4.26, "r²SCAN": 3.05}, {"member": "P_Si–v_N", "note": "Its own record has further notes.", "HSE06": 4.24, "DD-r²SCAN": 4.86, "HISS": 4.8, "r²SCAN": 3.63}, {"member": "Ge_Si–v_N", "note": "Its own record has further notes.", "HSE06": 4.7, "DD-r²SCAN": 5.25, "HISS": 5.31, "r²SCAN": 3.99}], "agreement": {"margin": 0.03, "all methods": {"on_each_member's_sign": {"agree": 8, "disagree": 0}, "on_each_pair's_order": {"agree": 24, "disagree": 1, "too_close_to_tell": 3}}, "DD-r²SCAN against HSE06": {"on_each_member's_sign": {"agree": 8, "disagree": 0}, "on_each_pair's_order": {"agree": 24, "disagree": 0, "too_close_to_tell": 4}, "mean_difference": 0.635, "mean_absolute_difference_as_percent_of_the_mean_size": 14.7, "mean_absolute_difference_in_changes_between_members_as_percent_of_their_mean_size": 18.1}, "HISS against HSE06": {"on_each_member's_sign": {"agree": 8, "disagree": 0}, "on_each_pair's_order": {"agree": 26, "disagree": 1, "too_close_to_tell": 1}, "mean_difference": 0.625, "mean_absolute_difference_as_percent_of_the_mean_size": 14.5, "mean_absolute_difference_in_changes_between_members_as_percent_of_their_mean_size": 9.4}, "r²SCAN against HSE06": {"on_each_member's_sign": {"agree": 8, "disagree": 0}, "on_each_pair's_order": {"agree": 27, "disagree": 0, "too_close_to_tell": 1}, "mean_difference": -0.621, "mean_absolute_difference_as_percent_of_the_mean_size": 14.4, "mean_absolute_difference_in_changes_between_members_as_percent_of_their_mean_size": 16.0}}}, {"quantity": "the mean of the two charges' relaxation energies, in eV", "methods_and_checks": ["DFT, in supercells of 120 to 224 sites, with the screened hybrid HSE06, r²SCAN with 1/ε∞ of exact exchange (DD-r²SCAN), the middle-range hybrid HISS and plain r²SCAN. Each has its own band edges and its own curves, along the line between the two charges' minima. A small v is a vacancy. These missed their lab check: 20 in HSE06, mostly in GaN, were too large by 0.17 eV on average (53% of their mean), as an offset and not a factor, though changes within a host were good to 28%."], "members": [{"member": "v_N", "note": "Its own record has further notes.", "HSE06": 0.82, "DD-r²SCAN": 0.89, "HISS": 0.9, "r²SCAN": 0.81}, {"member": "B_Si–v_N", "note": "It lies on site 1 of N's 2 kinds (3 Si at a mean 1.73 Å in the crystal). -1 is never the stable charge. Its own record has further notes.", "HSE06": 1.87, "DD-r²SCAN": 2.02, "HISS": 2.08, "r²SCAN": 1.81}, {"member": "O_N–v_N", "HSE06": 0.94, "HISS": 0.96, "r²SCAN": 0.91}, {"member": "Mg_Si–v_N", "note": "It lies on site 1 of N's 2 kinds (3 Si at a mean 1.73 Å in the crystal).", "HSE06": 0.97, "DD-r²SCAN": 1.02, "HISS": 1.06, "r²SCAN": 0.93}, {"member": "Al_Si–v_N", "note": "Its own record has further notes.", "HSE06": 0.89, "HISS": 0.97, "r²SCAN": 0.87}, {"member": "Si_N–v_N", "HSE06": 0.76, "DD-r²SCAN": 0.8, "HISS": 0.82, "r²SCAN": 0.73}, {"member": "P_Si–v_N", "note": "Its own record has further notes.", "HSE06": 1.36, "DD-r²SCAN": 1.45, "HISS": 1.51, "r²SCAN": 1.32}, {"member": "Ge_Si–v_N", "note": "Its own record has further notes.", "HSE06": 0.98, "DD-r²SCAN": 1.04, "HISS": 1.06, "r²SCAN": 0.96}]}, {"quantity": "the classical barrier to capturing an electron, in eV, where the level is in the gap and the curves give one under 2.5", "methods_and_checks": ["DFT, in supercells of 120 to 224 sites, with the screened hybrid HSE06, r²SCAN with 1/ε∞ of exact exchange (DD-r²SCAN), the middle-range hybrid HISS and plain r²SCAN. Each has its own band edges and its own curves, along the line between the two charges' minima. A small v is a vacancy. These missed their lab check: half of 16 in HSE06 were 0.12 to 2.3 eV where the measured activation energy is under 0.09, so a high one doesn't show that the real capture is slow."], "members": [{"member": "v_N", "note": "Its own record has further notes. DD-r²SCAN's and HISS's rest on an extended curve.", "HSE06": 0.0, "DD-r²SCAN": 0.09, "HISS": 0.0, "r²SCAN": 0.0}, {"member": "B_Si–v_N", "note": "It lies on site 1 of N's 2 kinds (3 Si at a mean 1.73 Å in the crystal). -1 is never the stable charge. Its own record has further notes.", "DD-r²SCAN": 0.04}, {"member": "O_N–v_N", "note": "HSE06's, DD-r²SCAN's and HISS's rest on an extended curve."}, {"member": "Mg_Si–v_N", "note": "It lies on site 1 of N's 2 kinds (3 Si at a mean 1.73 Å in the crystal). DD-r²SCAN's rests on an extended curve.", "HSE06": 0.05, "r²SCAN": 0.04}, {"member": "Al_Si–v_N", "note": "Its own record has further notes."}, {"member": "Si_N–v_N"}, {"member": "P_Si–v_N", "note": "Its own record has further notes.", "HSE06": 0.03, "HISS": 0.05, "r²SCAN": 0.0}, {"member": "Ge_Si–v_N", "note": "Its own record has further notes. HSE06's, DD-r²SCAN's, HISS's and r²SCAN's rest on an extended curve.", "HSE06": 0.01, "HISS": 0.03, "r²SCAN": 0.0}]}, {"quantity": "the classical barrier to capturing a hole, in eV, where the level is in the gap and the curves give one under 2.5", "methods_and_checks": ["DFT, in supercells of 120 to 224 sites, with the screened hybrid HSE06, r²SCAN with 1/ε∞ of exact exchange (DD-r²SCAN), the middle-range hybrid HISS and plain r²SCAN. Each has its own band edges and its own curves, along the line between the two charges' minima. A small v is a vacancy. These missed their lab check: half of 16 in HSE06 were 0.12 to 2.3 eV where the measured activation energy is under 0.09, so a high one doesn't show that the real capture is slow."], "members": [{"member": "v_N", "note": "Its own record has further notes. HSE06's is over 2.5."}, {"member": "B_Si–v_N", "note": "It lies on site 1 of N's 2 kinds (3 Si at a mean 1.73 Å in the crystal). -1 is never the stable charge. Its own record has further notes. HSE06's is over 2.5."}, {"member": "O_N–v_N", "note": "HSE06's and r²SCAN's rest on an extended curve."}, {"member": "Mg_Si–v_N", "note": "It lies on site 1 of N's 2 kinds (3 Si at a mean 1.73 Å in the crystal). HSE06's is over 2.5."}, {"member": "Al_Si–v_N", "note": "Its own record has further notes. HSE06's is over 2.5."}, {"member": "Si_N–v_N", "note": "HSE06's is over 2.5."}, {"member": "P_Si–v_N", "note": "Its own record has further notes. HSE06's is not found, as the level stops moving."}, {"member": "Ge_Si–v_N", "note": "Its own record has further notes. HSE06's is over 2.5."}]}]}